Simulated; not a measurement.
{"formula": "Rb2Y2PtO6", "space_group": "C2/m", "property": "relaxed structure and formation energy", "method": {"name": "r²SCAN", "program": "dft", "known_error": "On oxides and halides in our tests, it missed measured formation enthalpies by 0.07 eV per atom and volumes by 1% on average. Its competing phases and elements may have used any of our builds. Put on one zero, their energies agreed within 0.13 meV per atom in nine of ten, but about one magnetic run in fifty ended in another state."}, "notes": ["A learned potential took the relaxation's first steps, and DFT finished it. No distortion of lower symmetry was looked for, except any that an order of spins or orbitals brings, so the crystal may be unstable against one.", "The values with spin–orbit coupling rest on a further run, with no atom moved. All the others leave it out.", "The hull is built from a list of measured and predicted phases of these elements, in the same method. Most of those were relaxed by a learned potential and then loosely by DFT, which in a few left the potential's cell as it was.", "In our tests the cohesive energies of 22 transition metals missed by 0.4 eV per atom on average, and a compound carries its elements' errors in proportion.", "A label such as O1 counts that element's sites, in the structure's order.", "The formation energy is relative to bcc Rb, hcp Y (ferromagnetic in r²SCAN, unlike the real metal; the moments lower that metal by about 40 meV per Y atom), fcc Pt and O₂ molecules.", "Our list of phases has no other structure of this formula, so none was compared.", "In our tests on compounds of Rh, Ir, Pd, Pt or Au with oxygen or a halogen, the gap in r²SCAN was typically 30 to 50% narrower than HSE06's, which may itself be too wide.", "With spin–orbit coupling a gap in r²SCAN is usually too narrow, so it needn't be nearer the real one than the gap without."], "structure": {"cell": {"a": 5.798, "b": 9.924, "c": 6.816, "beta": 105.21}, "sites": [["Rb", "4g", 0, 0.1639, 0], ["Y", "4h", 0, 0.3349, 0.5], ["Pt", "2c", 0, 0, 0.5], ["O", "4i", 0.2528, 0, 0.3334], ["O", "8j", 0.2047, 0.1557, 0.6651]], "relaxed_in": "r²SCAN", "before_relaxation": {"source": "a calculated one from the Alexandria database", "space_group": "C2/m", "cell": {"a": 5.855, "b": 10.043, "c": 6.889, "beta": 105.06}, "sites": [["Rb", "4g", 0, 0.1633, 0], ["Y", "4h", 0, 0.335, 0.5], ["Pt", "2c", 0, 0, 0.5], ["O", "4i", 0.2542, 0, 0.3327], ["O", "8j", 0.2046, 0.1563, 0.6652]]}}, "values": {"formation_energy_eV_per_atom": -2.335, "energy_above_hull_meV_per_atom": 67, "cohesive_energy_eV_per_atom": 5.29, "band_gap_eV": 2.7, "gap_is_direct": false, "least_direct_gap_eV": 2.74, "density_g_per_cm3": 5.61, "volume_Å3_per_atom": 17.2, "magnetic_order": "none", "formation_energy_with_spin_orbit_eV_per_atom": -2.345, "band_gap_with_spin_orbit_eV": 2.56, "least_direct_gap_with_spin_orbit_eV": 2.56, "dimensions_of_bonding": 3, "is_polar": false, "nearest_neighbours_Å": {"Pt–O": 2.08, "Y–O": 2.27, "Rb–O": 2.84}, "neighbours": {"Rb": "6 O (2 at 2.84, 2 at 2.87 and 2 at 3.05 Å)", "Y": "6 O (4 at 2.27 and 2 at 2.28 Å) [YO₆ octahedron, angles 76 to 100°]", "Pt": "6 O (2 at 2.08 and 4 at 2.09 Å) [PtO₆ octahedron, angles 85 to 95°]", "O1": "1 Pt at 2.08 Å, 2 Y at 2.27 Å and 2 Rb at 2.87 Å", "O2": "1 Pt at 2.09 Å, 2 Y at 2.27 and 2.28 Å and 2 Rb at 2.84 and 3.05 Å"}, "shortest_distances_of_other_pairs_Å": {"Rb–Rb": 3.25, "Y–Y": 3.28, "Y–Pt": 3.32, "Rb–Pt": 3.78, "Rb–Y": 3.81}, "lowest_mixture_of_other_formulas": [{"formula": "Y2O3", "space_group": "Ia-3", "share_of_atoms": 0.455, "formation_energy_eV_per_atom": -3.871, "structure_is_from": "the Materials Project"}, {"formula": "Rb3PtO4", "space_group": "I4/mmm", "share_of_atoms": 0.242, "formation_energy_eV_per_atom": -1.207, "structure_is_from": "OQMD"}, {"formula": "Rb3Pt2O6", "space_group": "R-3", "share_of_atoms": 0.167, "formation_energy_eV_per_atom": -1.129, "structure_is_by_analogy": true}, {"formula": "Rb3Pt2O4", "space_group": "Cmcm", "share_of_atoms": 0.136, "formation_energy_eV_per_atom": -1.184, "structure_is_by_analogy": true}], "energy_above_that_mixture_meV_per_atom": 67}, "notes_on_the_results": {"notes": ["Through its 6 O, Y shares edges with 3 Y and 3 Pt. Through its 6 O, Pt shares edges with 6 Y. That count leaves out Rb.", "No moments survive from a start with parallel spins.", "The band gap is indirect, from the zone-boundary point k = (0, 1, 0) to a point near k = (0.27, 0.84, 0.14). The least direct gap lies at the zone-boundary point k = (0, 1, 0). Here k is in the reciprocal axes of the conventional cell."]}, "run_times": {"relaxation_and_ground_state": ["The learned potential PET-MAD, first guess at the structure, which DFT may not use (11 atoms): 19 s on 4 vCPUs (AMD EPYC).", "r²SCAN single point, 3 runs (11 atoms): from 8 s (30 k-points) to 19 s (192 k-points) on 4 vCPUs (Intel Xeon), summing to 42 s.", "r²SCAN relaxation (11 atoms, 48 k-points, 5 steps): 16 s on 4 vCPUs (Intel Xeon).", "r²SCAN single point with band energies (11 atoms, 48 k-points, bands at 119 k-points): 6 s on 16 vCPUs (Intel Xeon).", "r²SCAN single point with band energies, 2 runs (11 atoms, 48 k-points): 11 s (bands at 17 k-points) and 23 s (bands at 55 k-points) on 4 vCPUs (Intel Xeon).", "r²SCAN+SOC single point with band energies, 2 runs (11 atoms, 30 k-points): 8 s (bands at 13 k-points) and 11 s (with a search for the band edges over many further k-points) on 16 vCPUs (Intel Xeon).", "Together these used 14 vCPU-minutes."]}}